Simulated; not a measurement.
{"formula": "Fe3(AsO4)2(O2)4", "space_group": "P-1", "property": "band gap and magnetic moments under pressure", "method": {"name": "r²SCAN+U (U = 2.5 eV on Fe), from cells of slightly less and more volume with the shape and atoms relaxed, at 0 K", "program": "dft", "known_error": "In our tests of r²SCAN on nine mostly stiff crystals without moments, the gap's dE/d ln V was on average 1.0 eV from the measured one and its dE/dP 7 meV per GPa, though a soft crystal's error per GPa can be many times that, and those tests say nothing of a magnet's slopes."}, "notes": ["The remaining notes are on the crystal's structure and ground state.", "A non-collinear magnetic order, of which none was calculated, may be lower.", "In our tests on oxides, the gap in r²SCAN with a U missed measured ones by 0.5 eV on average, and was about as often too wide as too narrow.", "r²SCAN+U can choose the wrong magnetic order, or give one to a crystal that really has none."], "caution": "The crystal's structure or ground state is in some doubt; see the notes after the results.", "structure": {"cell": {"a": 4.716, "b": 7.213, "c": 7.915, "alpha": 99.16, "beta": 93.34, "gamma": 102.89}, "sites": [["Fe", "1a", 0, 0, 0], ["Fe", "2i", 0.0314, 0.6545, 0.3898], ["As", "2i", 0.4514, 0.3097, 0.3147], ["O", "2i", 0.0222, 0.0841, 0.661], ["O", "2i", 0.082, 0.7128, 0.0294], ["O", "2i", 0.1484, 0.3831, 0.3873], ["O", "2i", 0.1898, 0.0887, 0.7962], ["O", "2i", 0.2298, 0.6982, 0.1595], ["O", "2i", 0.3257, 0.4964, 0.7403], ["O", "2i", 0.3478, 0.138, 0.1397], ["O", "2i", 0.3997, 0.7754, 0.5243]], "relaxed_in": "r²SCAN+U (U = 2.5 eV on Fe)", "starting_structure": "a calculated one from the Alexandria database"}, "values": {"gap_slope_with_pressure_meV_per_GPa": -76.8, "gap_slope_with_log_volume_eV": 2.76, "least_direct_gap_slope_with_log_volume_eV": 2.37, "log_moment_slope_with_log_volume": 0.22, "hydrostatic_bulk_modulus_GPa": 35.9}, "ground_state": {"method": "r²SCAN+U", "program": "dft", "energy_above_hull_meV_per_atom": 151, "band_gap_eV": 0.67, "magnetic_order": "antiferromagnetic", "kind_of_order_is_decided_in_this_method": null}, "notes_on_the_results": {"notes": ["With 2% less and more volume (steps of 0.02 in ln V), and the shape and atoms relaxed, in the same magnetic order, the pressure changes by +0.78 and −0.65 GPa, which is a bulk modulus of 35.9 GPa. Each 1% of volume changes a by 0.22%, b by 0.48% and c by 0.33%, and the angles too.", "The r²SCAN+U gap changes by −54 meV when squeezed and by +57 meV when stretched, so dE/d ln V is 2.76 eV and dE/dP is −76.8 meV per GPa.", "The least direct gap changes by −46 meV when squeezed and by +49 meV when stretched, so its dE/d ln V is 2.37 eV and its dE/dP is −66.1 meV per GPa.", "The integral of the spin density's size, which is 0.84 μB per atom, changes by −0.44% when squeezed and by +0.46% when stretched, so d ln m/d ln V is 0.22.", "The remaining notes are on the crystal's structure and ground state.", "The crystal's relaxation began in space group C2/m with 21 atoms in the primitive cell, and didn't keep that symmetry.", "Another structure of this formula, one from the Materials Project in space group P1, lies 9 meV per atom below the crystal.", "The crystal holds O₂ or O₃ units that are hardly reduced. They gain from oxygen's fitted energy without having reacted, so it looks more stable than it is.", "Against the structure on which the magnetic orders were first compared, the lowest one's relaxation strains the crystal by up to 3.2% and shifts atoms by up to 0.12 Å."]}, "run_times": {"this_property": ["r²SCAN+U relaxation in a fixed cell, 11 runs (42 atoms, 96 k-points, spin-polarised): from 2.0 min (4 steps) to 16 min (8 steps) on 16 vCPUs (Intel Xeon), summing to 66 min.", "r²SCAN+U single point with band energies, 3 runs (42 atoms, 96 k-points, spin-polarised): from 72 s to 3.2 min (both of those: bands at 47 k-points) on 16 vCPUs (Intel Xeon), summing to 6.8 min.", "Together these used 19 vCPU-hours."]}}